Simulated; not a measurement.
{"formula": "Zr8MoSn2", "space_group": "Immm", "property": "plasma frequency and Fermi velocity", "method": {"name": "r²SCAN", "program": "The DFT code and BoltzTraP2 26.3.1", "known_error": "In our tests on 28 metals, its plasma frequencies missed the measured ones by 13% in the median and were mostly too high, most of all in the magnets Fe and FeSn, at 1.7 and 2.6 times the measured."}, "notes": ["BoltzTraP2 interpolated the bands from 980 irreducible k-points. The sums over the Fermi surface are at 300 K, without spin–orbit coupling. The plasma frequency is Drude's, unscreened. All electrons are taken to have one mean free path λ, which isn't calculated. Correlations that make electrons heavier are left out.", "These are the figures of the magnetic order that is given, and can change much with that order."], "caution": "The crystal's structure or ground state is in some doubt; see the notes after the results.", "structure": {"cell": {"a": 5.105, "b": 6.666, "c": 14.397}, "sites": [["Zr", "4g", 0, 0.2543, 0], ["Zr", "4i", 0, 0, 0.1754], ["Zr", "8l", 0, 0.2356, 0.364], ["Mo", "2b", 0, 0.5, 0.5], ["Sn", "4j", 0.5, 0, 0.3136]], "relaxed_in": "r²SCAN", "starting_structure": "a calculated one from the Alexandria database"}, "values": {"plasma_frequency_eV": 2.58, "rms_fermi_velocity_1e5_m_per_s": 2.4, "resistivity_times_mean_free_path_1e-16_ohm_m2": 19.8, "lowest_plasma_frequency_eV": 1.91, "highest_plasma_frequency_eV": 3.08, "resistivity_times_mean_free_path_along_best_axis_1e-16_ohm_m2": 13.7, "resistivity_times_mean_free_path_along_worst_axis_1e-16_ohm_m2": 29.7, "spin_polarisation_of_current_percent": -2}, "ground_state": {"method": "r²SCAN", "program": "dft", "energy_above_hull_meV_per_atom": 83, "magnetic_order": "ferromagnetic", "kind_of_order_is_decided_in_this_method": false}, "notes_on_the_results": {"notes": ["The plasma frequency is 3.08 eV along a, 2.62 along b and 1.91 along c, with a root mean square of 2.58.", "The resistivity times λ is 13.7 × 10⁻¹⁶ Ω m² along a, 22.1 along b and 29.7 along c, with a harmonic mean of 19.8.", "The mean plasma frequency is 1.81 eV for the majority spin and 1.84 eV for the minority spin, which add in squares. In these sums the two spins have 0.44 and 0.54 states per eV and atom, with root-mean-square velocities of 2.50 and 2.31 × 10⁵ m/s. With one relaxation time, the current's spin polarisation is 2%, in favour of the minority spin.", "The remaining notes are on the crystal's structure and ground state.", "The magnetic order is undecided, since the lowest states are too close to rank with confidence. DFT often gives a metal weak moments that the real one lacks, so this one's may not be real."]}, "run_times": {"this_property": ["r²SCAN single point with band energies, 8 runs (11 atoms, 432 k-points, spin-polarised): from 36 s (bands at 65 k-points) to 75 s (bands at 320 k-points) on 16 vCPUs (AMD EPYC), summing to 7.8 min.", "BoltzTraP2, band interpolation and Boltzmann transport, 4 runs (11 atoms): from 4 s (16 bands, 65 irreducible k-points) to 8 s (18 bands, 980 irreducible k-points) on 4 vCPUs (Intel Xeon), summing to 20 s.", "Together these used 2.1 vCPU-hours."]}}